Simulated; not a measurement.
{"formula": "Ba2CuMoO6", "space_group": "C2", "property": "electric field gradients and quadrupole couplings", "method": {"name": "r²SCAN+U (U = 3 eV on Cu and 2.7 eV on Mo)", "program": "dft", "known_error": "In our tests on 74 crystals, none a known magnet or with a U, 83 quadrupole couplings lay typically 10% from the measured ones, but small ones can be far off, and in four salts with nearly degenerate d orbitals Fe's Mössbauer splittings were mostly 1.6 to 3 times too large."}, "notes": ["The gradients are for atoms at rest. Vzz is the tensor's principal value of largest size. A coupling is the size of eQVzz/h, for the isotope's tabulated quadrupole moment Q (Stone, IAEA, INDC(NDS)-0833, 2021). A site's number counts its element's sites in the structure's order.", "The gradients are those of the magnetic state, whose order, uneven filling of the orbitals or slight distortion can give a site a gradient or an asymmetry that the structure's symmetry forbids. Where it makes a site's atoms differ, the largest is given. An NQR line leaves out the hyperfine field of that order, which would split it.", "The remaining notes are on the crystal's structure and ground state.", "In our tests on ten oxides and oxychlorides of divalent Cu, the gap in r²SCAN with a U missed measured ones by 0.4 eV on average, and was from 1.0 too narrow to 0.4 too wide.", "r²SCAN+U can choose the wrong magnetic order, or give one to a crystal that really has none.", "With a U, an order of the d orbitals can distort a crystal far more than it really does."], "caution": "The crystal's structure or ground state is in some doubt; see the notes after the results.", "structure": {"cell": {"a": 9.962, "b": 5.846, "c": 10.102, "beta": 109.28}, "sites": [["Ba", "4c", 0.1249, 0, 0.3788], ["Ba", "4c", 0.2129, 0.4694, 0.1466], ["Cu", "4c", 0.0984, 0.4635, 0.7822], ["Mo", "2a", 0, 0.9521, 0], ["Mo", "2b", 0, 0.5155, 0.5], ["O", "4c", 0.0418, 0.171, 0.8843], ["O", "4c", 0.0537, 0.7071, 0.8941], ["O", "4c", 0.098, 0.4961, 0.364], ["O", "4c", 0.1195, 0.2765, 0.6209], ["O", "4c", 0.1285, 0.7385, 0.5991], ["O", "4c", 0.1946, 0.9541, 0.1238]], "relaxed_in": "r²SCAN+U (U = 3 eV on Cu and 2.7 eV on Mo)", "starting_structure": "a calculated one from the Alexandria database"}, "values": {"sites": {"Ba1": {"Vzz_1e21_V_per_m2": 5.77, "asymmetry": 0.67, "isotope": "137Ba", "quadrupole_coupling_size_MHz": 33.0, "highest_NQR_line_MHz": 17.7}, "Ba2": {"Vzz_1e21_V_per_m2": 4.31, "asymmetry": 0.42, "isotope": "137Ba", "quadrupole_coupling_size_MHz": 24.6, "highest_NQR_line_MHz": 12.6}, "Cu": {"Vzz_1e21_V_per_m2": -18.2, "asymmetry": 0.08, "Vzz_axis": "towards a neighbouring O", "isotope": "63Cu", "quadrupole_coupling_size_MHz": 96.7, "highest_NQR_line_MHz": 48.4}, "Mo1": {"Vzz_1e21_V_per_m2": 2.75, "asymmetry": 0.12, "isotope": "95Mo", "quadrupole_coupling_size_MHz": 1.46, "highest_NQR_line_MHz": 0.437}, "Mo2": {"Vzz_1e21_V_per_m2": 1.86, "asymmetry": 0.68, "isotope": "95Mo", "quadrupole_coupling_size_MHz": 0.99, "highest_NQR_line_MHz": 0.276}, "O1": {"Vzz_1e21_V_per_m2": 2.47, "asymmetry": 0.28, "isotope": "17O", "quadrupole_coupling_size_MHz": 1.53, "highest_NQR_line_MHz": 0.452}, "O2": {"Vzz_1e21_V_per_m2": 5.29, "asymmetry": 0.14, "isotope": "17O", "quadrupole_coupling_size_MHz": 3.27, "highest_NQR_line_MHz": 0.978}, "O3": {"Vzz_1e21_V_per_m2": 3.98, "asymmetry": 0.46, "isotope": "17O", "quadrupole_coupling_size_MHz": 2.47, "highest_NQR_line_MHz": 0.713}, "O4": {"Vzz_1e21_V_per_m2": 4.11, "asymmetry": 0.45, "isotope": "17O", "quadrupole_coupling_size_MHz": 2.54, "highest_NQR_line_MHz": 0.736}, "O5": {"Vzz_1e21_V_per_m2": 1.61, "asymmetry": 0.55, "isotope": "17O", "quadrupole_coupling_size_MHz": 0.994, "highest_NQR_line_MHz": 0.283}, "O6": {"Vzz_1e21_V_per_m2": 5.37, "asymmetry": 0.23, "isotope": "17O", "quadrupole_coupling_size_MHz": 3.33, "highest_NQR_line_MHz": 0.988}}}, "ground_state": {"method": "r²SCAN+U", "program": "dft", "energy_above_hull_meV_per_atom": 35, "magnetic_order": "antiferromagnetic"}, "notes_on_the_results": {"notes": ["Among the atoms of Cu, Vzz lies along 2 different directions.", "By Löwdin's projections, Cu's d orbitals hold 9.29 electrons, and dxy + dx²−y² − (dxz + dyz)/2 − dz² is −0.62, with z along the axis of Vzz. These counts move charge from anions to cations, so they compare only between sites with like neighbours, and to about 0.03 electron. A positive imbalance makes Vzz more positive, but uneven p orbitals, which aren't counted, often outweigh it.", "The remaining notes are on the crystal's structure and ground state.", "The crystal's relaxation began in space group R-3m with 20 atoms in the primitive cell, and didn't keep that symmetry.", "The electrons with a U may settle in several states, and this is the lowest that a search found in this cell."]}, "run_times": {"this_property": ["r²SCAN+U single point with electric field gradients (40 atoms, 98 k-points, spin-polarised): 2.1 min on 16 vCPUs (AMD EPYC).", "r²SCAN+U single point (40 atoms, 98 k-points, spin-polarised): 3.5 min on 16 vCPUs (AMD EPYC).", "Together these used 91 vCPU-minutes."]}}